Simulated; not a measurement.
{"formula": "Fr5Br4F", "space_group": "I4", "property": "electric field gradients and quadrupole couplings", "method": {"name": "r²SCAN+rVV10", "program": "dft", "known_error": "In our tests on 74 crystals, 83 quadrupole couplings of various elements lay typically 10% from the measured ones, and within 25% four times in five, though small ones can be far off."}, "notes": ["The gradients are for atoms at rest. Vzz is the tensor's principal value of largest size. A coupling is the size of eQVzz/h, for the isotope's tabulated quadrupole moment Q (Stone, IAEA, INDC(NDS)-0833, 2021). A site's number counts its element's sites in the structure's order.", "We haven't compared a gradient at Fr1 and Fr2 with measurement, so the known error doesn't cover it.", "The values leave out spin–orbit coupling.", "The remaining notes are on the crystal's structure and ground state.", "Nearly all the compounds of Fr from which the hull is built are copies of like elements' compounds, so a missing competing phase is likelier than usual.", "The gap of a halide in r²SCAN+rVV10 is typically 25 to 35% too narrow, by our tests.", "With spin–orbit coupling a gap in r²SCAN+rVV10 is usually too narrow, so it needn't be nearer the real one than the gap without."], "structure": {"cell": {"a": 11.153, "c": 7.262}, "sites": [["Fr", "2a", 0, 0, 0], ["Fr", "8c", 0.0909, 0.2641, 0.4458], ["Br", "8c", 0.0845, 0.3056, 0.9431], ["F", "2a", 0, 0, 0.4046]], "relaxed_in": "r²SCAN+rVV10", "starting_structure": "a guess, made by putting other elements into another crystal's structure, with its cell estimated from like compounds, by learned potentials and a fit to DFT's volumes"}, "values": {"sites": {"Fr1": {"Vzz_1e21_V_per_m2": 10.9, "asymmetry": 0.0}, "Fr2": {"Vzz_1e21_V_per_m2": -4.06, "asymmetry": 0.58}, "Br": {"Vzz_1e21_V_per_m2": -1.47, "asymmetry": 0.66, "Vzz_axis": "at right angles to c", "isotope": "79Br", "quadrupole_coupling_size_MHz": 11.0, "highest_NQR_line_MHz": 5.88}, "F": {"Vzz_1e21_V_per_m2": 0.088, "asymmetry": 0.0}}}, "ground_state": {"method": "r²SCAN+rVV10", "program": "dft", "energy_above_hull_meV_per_atom": 77, "magnetic_order": "none"}, "notes_on_the_results": {"notes": ["By Löwdin's projections, Br's p orbital along the axis of Vzz holds 1.93 electrons, and the two across it 1.93 each on average. These counts move charge from anions to cations, so they compare only between sites with like neighbours, and to about 0.03 electron. In our tests an imbalance of under 0.2 electron followed the gradient poorly."]}, "run_times": {"this_property": ["r²SCAN+rVV10 single point with electric field gradients (10 atoms, 96 k-points): 2.1 min on 4 vCPUs (Intel Xeon).", "r²SCAN+rVV10 single point (10 atoms, 96 k-points): 2.4 min on 4 vCPUs (Intel Xeon).", "Together these used 18 vCPU-minutes."]}}